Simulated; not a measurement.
{"formula": "ZrVAl", "space_group": "Imma", "property": "surface energy and work function", "of": {"face": "(0 1 1)", "terminations": ["Zr, with Al at 0.59 Å beneath it as cut", "V2Al, with Zr at 1.60 Å beneath it as cut"]}, "method": {"name": "r²SCAN on a slab", "program": "dft", "known_error": "In our r²SCAN tests on four faces of Fe and Ni, work functions were 0.25 to 1.0 eV too low, and Fe's mean surface energy matched measurement; other magnets' are untested."}, "notes": ["The slab was started in the crystal's magnetic order, and no other was tried at the face.", "The surface stress is rough: in our test on one face of a metal, it went from 0.8 to 1.9 N/m with the mesh and the thickness.", "The moments are sizes, for each element's outermost atoms, however deep those lie. Each is within a sphere whose radius is about 0.4 of its atom's shortest bond, so a change in that bond at the face changes the value by that alone.", "The cut breaks 24.5 Zr–V (3.06 to 3.17 Å), 12.3 Zr–Al (3.07 to 3.22 Å), 8.2 V–Al (2.67 Å), 4.1 Al–Al (2.69 Å) and 4.1 Zr–Zr (3.20 Å) bonds per nm², for the two new faces together.", "The slab's two sides differ, so its energy and stress are their means, and any pair of numbers is in the order of the terminations.", "The slab is bare and stoichiometric. A learned potential (PET-OMat) chose its cut and starting positions, from which r²SCAN relaxed it, with its middle held. A reconstruction may have been missed, and no other thickness was tried.", "The remaining notes are on the crystal's structure and ground state.", "r²SCAN can give a metal moments that are too large, or that the real one lacks, and can choose the wrong order.", "r²SCAN's large moments on V made several metals' volumes over 5% too large in our tests."], "caution": "The crystal's structure or ground state is in some doubt; see the notes after the results.", "structure": {"cell": {"a": 5.261, "b": 5.375, "c": 7.592}, "sites": [["Zr", "4e", 0, 0.25, 0.6147], ["V", "4c", 0.25, 0.25, 0.25], ["Al", "4a", 0, 0, 0]], "relaxed_in": "r²SCAN", "starting_structure": "a calculated one from the Alexandria database", "slab": {"atoms": 36, "thickness_A": 13.2, "surface_cell": {"a": 5.26, "b": 9.3, "gamma": 90.0}}}, "values": {"mean_surface_energy_J_per_m2": 1.94, "work_function_eV": [3.9, 4.14], "mean_tensile_surface_stress_averaged_over_directions_N_per_m": 1.0, "outer_atoms_move_out_from_slab_middle_A": [{"Zr": -0.32}, {"Al": -0.02, "V": -0.14}], "moment_within_spheres_of_topmost_atoms_μB": [{"V": 1.56}, {"V": 2.14}], "their_moment_within_spheres_in_the_crystal_μB": [{"V": 1.81}, {"V": 1.81}]}, "ground_state": {"method": "r²SCAN", "program": "dft", "energy_above_hull_meV_per_atom": 37, "magnetic_order": "ferrimagnetic"}, "notes_on_the_results": {"notes": ["Another cut of this face gives 2.04 J/m², as the mean of its two sides.", "The remaining notes are on the crystal's structure and ground state.", "In its magnetic order, a distortion shifts atoms by up to 0.01 Å, which is averaged out in the structure that is given."]}, "run_times": {"this_property": ["The learned potential PET-OMat, first guess at the structure, which DFT may not use (12 atoms): 13 s on 4 vCPUs (AMD EPYC).", "The learned potential PET-OMat, screening and relaxations of candidate slabs, 4 runs (at most 96 atoms): from 52 s (1 face) to 3.5 min (12 faces) on 16 vCPUs (AMD EPYC), summing to 6.3 min.", "r²SCAN relaxation in a fixed cell, 5 runs (spin-polarised, cell with vacuum): from 1.9 min (36 atoms, 28 k-points, 7 steps) to 7.0 min (72 atoms, 16 k-points, 6 steps) on 16 vCPUs (AMD EPYC), summing to 16 min.", "r²SCAN single point, 10 runs (spin-polarised): from 33 s (12 atoms, 990 k-points) to 13 min (72 atoms, 36 k-points, cell with vacuum) on 16 vCPUs, summing to 37 min.", "Together these used 16 vCPU-hours.", "These runs were for 5 cuts of its faces together."]}}